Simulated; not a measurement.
{"formula": "RuPt6Zn", "space_group": "P4/mmm", "property": "optical response and colour of a metal", "method": {"name": "r²SCAN", "program": "dft", "known_error": "In our tests on 21 metals, its reflectance near 633 nm missed the measured one by 4 percentage points in the median, but by 19 to 28 in copper, TiN and AuAl₂, and in an earlier test by 38 in VN."}, "notes": ["The spectrum is that of independent particles, without local fields or spin–orbit coupling. The free electrons' damping isn't calculated, but taken as 0.1 eV. The transitions between bands are smeared by 0.1 eV, and their lifetimes, which would smooth peaks and dips, are left out.", "A reflectance is a flat surface's at normal incidence, and the colour is that of its mirror reflection in daylight. They and ε are means over polarisations. The film is free-standing and has that mean ε, and the sunlight is AM1.5G. The sphere is far smaller than the wavelength, and a value for a range is a mean over photon energy.", "These are the figures of the magnetic order that is given, and can change much with that order. The plasma energy and colour can be far off if the moments are false.", "The lowest plasmon is taken as the first energy at which ε₁ rises through zero with an ε₂ under 2, or under 5 if that zero is sharp.", "The remaining notes are on the crystal's structure and ground state.", "The magnetic orders were compared without spin–orbit coupling, which is strong on Ru, and can change which is lowest.", "r²SCAN can give a metal moments that are too large, or that the real one lacks, and can choose the wrong order."], "structure": {"cell": {"a": 3.916, "c": 7.811}, "sites": [["Ru", "1a", 0, 0, 0], ["Pt", "1c", 0.5, 0.5, 0], ["Pt", "1d", 0.5, 0.5, 0.5], ["Pt", "4i", 0, 0.5, 0.2509], ["Zn", "1b", 0, 0, 0.5]], "relaxed_in": "r²SCAN", "starting_structure": "a calculated one from the Alexandria database"}, "values": {"unscreened_plasma_energy_of_free_electrons_eV": 5.36, "least_unscreened_plasma_energy_over_polarisations_eV": 4.74, "polarisation_of_plasmon_and_onset": "across c", "lowest_plasmon_eV": null, "interband_onset_eV": null, "reflectance_percent": {"450 nm": 67, "550 nm": 70, "633 nm": 70, "650 nm": 70}, "permittivity_at_633_nm": {"ε1": -13, "ε2": 37}, "interband_ε2": {"0.5 eV": 80, "0.75 eV": 62, "1 eV": 60, "1.25 eV": 46, "1.5 eV": 41, "2 eV": 35, "3 eV": 15, "5 eV": 5.4}, "plasmonic_quality_−ε1/ε2_at_633_nm": 0.36, "colour_CIELAB": {"L*": 87, "a*": 0, "b*": 2, "C*": 2}, "sunlight_absorbed_by_an_opaque_piece_percent": 30, "daylight_through_a_10_nm_film_percent": 13, "width_of_hyperbolic_range_eV": 0.0, "absorption_of_a_small_sphere_in_water_um2_per_um3": {"400 to 700 nm": 10, "700 to 1350 nm": 3.0}, "mean_interband_ε2_from_800_to_2500_nm": 56}, "ground_state": {"method": "r²SCAN", "program": "dft", "energy_above_hull_meV_per_atom": 29, "magnetic_order": "ferromagnetic"}, "notes_on_the_results": {"notes": ["The free electrons' plasma energy is 5.36 eV (5.6 across c and 4.7 along c). The plasmon is given for light polarised across c, where the crystal conducts best. That polarisation's ε₁ first rises through zero at 6.29 eV, but with an ε₂ of 4.3 that is too damped to count as a plasmon. With such a loss a zero counts only if its width is under a fifth of its energy, and this one's width is 3.90 eV. That polarisation has no plasmon up to 24 eV.", "For light polarised across c, the ε₂ of the transitions between bands is already over 1 at 0.3 eV, the lowest energy that is looked at, so no onset is given.", "At 633 nm, depending on the polarisation, it reflects 71% across c and 68% along c, a contrast of 2 points by the unrounded values.", "The absorption of a small sphere of it in water has no strong, clear peak between 0.5 and 5 eV, but rises to 98 μm² per μm³ by 5 eV. The sphere's plasmon needs ε₁ near −3.5 and a small ε₂.", "From 1.37 eV to 1.76 eV, ε₁ is negative for one polarisation and positive for another, and that is the widest of several such stretches. But to count as hyperbolic it has to be larger in size than ε₂ in both, and no such range is 0.05 eV wide. Within that stretch it comes nearest at 1.60 eV, where ε is −12 + 41i across c and 2.3 + 42i along c."]}, "run_times": {"this_property": ["r²SCAN single point with independent-particle optics (8 atoms, 810 k-points, 405-point k-mesh for the optics, 144 bands, k·p interpolation between the k-points, spin-polarised): 3.3 min on 4 vCPUs (AMD EPYC)."]}}